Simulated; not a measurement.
{"formula": "Ta2C", "space_group": "P-3m1", "property": "dilute substitutional solute", "of": {"solute": "F", "on_the_site_of": "C"}, "method": {"name": "r²SCAN supercell, relaxed in a fixed cell and corrected for its strain", "program": "dft", "known_error": "In pure non-magnetic metals, plain r²SCAN missed 22 measured heats of solution by 0.13 eV on average and up to 0.5, 32 changes of volume by 0.6 Å³ and up to 3.8, with transition metals' the worst, and 18 bindings with a vacancy by 0.07 eV and up to 0.2, and all three heats at saturation were 0.3 to 0.7 eV too high; no compound was checked."}, "notes": ["One atom of F took the place of one of C in a supercell of 54 atoms that repeats every 9.3 Å, and the atoms were relaxed in the fixed cell.", "No site between the atoms was calculated. Each relaxation kept its starting symmetry, so a lower form with less would have been missed. Zero-point motion and the entropy of vibrations are left out.", "The values leave out spin–orbit coupling."], "caution": "The crystal's structure or ground state is in some doubt; see the notes after the results.", "values": {"replaces": "C", "heat_of_solution_from_its_element_eV": -0.64, "chemical_potential_of_the_replaced_atom_for_that_heat_from_its_element_eV": -2.09, "heat_of_solution_at_saturation_eV": 3.54, "change_of_volume_Å3_per_solute_atom": 1.5, "strongest_binding_with_a_neighbouring_vacancy_that_is_not_rare_at_that_chemical_potential_eV": 0.39, "that_vacancy_is_of": "C"}, "structure": {"cell": {"a": 3.11, "c": 4.943}, "sites": [["Ta", "2d", "1/3", "2/3", 0.2534], ["C", "1a", 0, 0, 0]], "relaxed_in": "r²SCAN", "starting_structure": "a measured one from the Crystallography Open Database"}, "ground_state": {"method": "r²SCAN", "program": "dft", "energy_above_hull_meV_per_atom": 0, "magnetic_order": "none"}, "notes_on_the_results": {"notes": ["Its heat of solution on C is −0.64 eV, counted from F₂ molecules, so dissolving it gives off heat. That is for the growth of the host that favours the solute most, with a chemical potential, counted from the element at 0 K, of −2.09 eV for C, in equilibrium with elemental Ta. At saturation the heat on C is 3.54 eV, with chemical potentials, counted from the elements at 0 K, of −4.18 eV for F and −2.09 eV for C, in equilibrium with elemental Ta and solid Ta₂F₅ (structure by analogy). That heat depends on how stable solid Ta₂F₅ really is, for which only a predicted structure was used. The higher that is, the less dissolves there. The other elements' sites weren't calculated, and may be cheaper.", "Relaxing moves the nearest atoms: 6 Ta by 0.15 Å outwards on average. By the cell's stress and the host's bulk modulus, each atom of F would swell the crystal by 1.5 Å³, or 11% of a mean atom's volume. No moment was put on the solute.", "Its binding energy with a vacancy of C at 3.11 Å is 0.39 eV, so they attract. There the F, which is on C, moves 0.04 Å away from the empty site. With other neighbours it is 2.44 eV for Ta at 2.19 Å. Each is counted from the solute and the vacancy in cells of their own, with every cell corrected for its strain. A lone vacancy takes 1.42 eV on C and 5.45 eV on Ta, in the growth for which the heat of solution is given. A kind that takes over 0.3 eV more than the cheapest is rare, and its binding doesn't count.", "The remaining notes are on the crystal's structure and ground state.", "Learned potentials relaxed some other structures of this formula and put them higher, and DFT didn't calculate them, so one may still be lower."]}, "run_times": {"this_property": ["Choice of a supercell: 4 s on 16 vCPUs (Intel Xeon).", "r²SCAN single point, 3 runs (3 atoms, 4,374 k-points): 35 to 93 s each on 4 vCPUs, summing to 2.8 min.", "r²SCAN single point, 10 runs: from 25 s (54 atoms, 3×3×3 k-mesh, spin-polarised) to 3.5 min (53 atoms, 243 k-points) on 16 vCPUs (AMD EPYC), summing to 15 min.", "r²SCAN relaxation in a fixed cell, 10 runs (3×3×3 k-mesh): from 18 s (54 atoms, 4 steps) to 92 s (53 atoms, 9 steps) on 16 vCPUs (AMD EPYC), summing to 7.0 min.", "Together these used 6.1 vCPU-hours.", "Its runs, timed or not, include those on the perfect crystal, but not any shared ones behind its elements' energies and its competing phases."]}}